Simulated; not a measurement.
{"formula": "CaAl12O19", "space_group": "P6_3/mmc", "property": "surface energy and band edges", "of": {"face": "(1 0 -1 2)", "termination": "O, with half a plane of Al at 1.60 Å, AlO at 1.85 Å, O at 1.98 Å, 3 Al at 2.09 Å, Al2O8 at 2.52 Å, O at 2.81 Å, 5 O at 2.91 Å, Ca at 3.07 Å and Al at 3.29 Å beneath it as cut"}, "method": {"name": "r²SCAN on a slab", "program": "dft"}, "notes": ["The cut isn't flat, but goes round some atoms.", "The cut breaks 18.1 Al–O (1.80 to 2.18 Å) and 7.5 Ca–O (2.70 to 2.78 Å) bonds per nm², for the two new faces together.", "The slab is bare and stoichiometric. A learned potential (PET-OMat) chose its cut and starting positions, from which r²SCAN relaxed it.", "The remaining notes are on the crystal's structure and ground state.", "The gap in r²SCAN is typically 20 to 30% too narrow, by our tests."], "caution": "Some of these results are doubtful; see the notes after them.", "values": {"surface_energy_J_per_m2": null, "ionisation_energy_eV": null, "electron_affinity_eV": null}, "structure": {"cell": {"a": 5.562, "c": 21.819}, "sites": [["Ca", "2c", "1/3", "2/3", 0.25], ["Al", "2a", 0, 0, 0], ["Al", "2b", 0, 0, 0.25], ["Al", "4f", "1/3", "2/3", 0.5283], ["Al", "4f", "1/3", "2/3", 0.6912], ["Al", "12k", 0.1683, 0.3366, 0.1095], ["O", "4e", 0, 0, 0.1501], ["O", "4f", "1/3", "2/3", 0.0546], ["O", "6h", 0.8184, 0.6368, 0.25], ["O", "12k", 0.155, 0.31, 0.5523], ["O", "12k", 0.4966, 0.9932, 0.1494]], "relaxed_in": "r²SCAN", "starting_structure": "a calculated one from the Materials Project", "slab": {"atoms": 192, "thickness_A": 13.2, "surface_cell": {"a": 5.56, "b": 23.85, "gamma": 90.0}}}, "ground_state": {"method": "r²SCAN", "program": "dft", "energy_above_hull_meV_per_atom": 3, "magnetic_order": "none"}, "notes_on_the_results": {"notes": ["More than 3.5 Å below the face, neighbouring atoms move 0.6 Å against each other as the slab relaxes, so it may no longer be a piece of this crystal. So its figures are unreliable, and none is given as a value."], "on_the_method": {"known_error": "None applies, since it gives no value."}}, "run_times": {"this_property": ["The learned potential PET-OMat, first guess at the structure, which DFT may not use (64 atoms): 12 s on 4 vCPUs (AMD EPYC).", "The learned potential PET-OMat, screening and relaxations of candidate slabs, 10 runs: from 10 s (at most 128 atoms) to 12 min (at most 200 atoms, 4 faces) on 16 vCPUs (AMD EPYC), summing to 56 min.", "r²SCAN single point, 18 runs: from 27 s (192 atoms, 3 k-points, cell with vacuum) to 25 min (320 atoms, 30 k-points, cell with vacuum) on 16 vCPUs, summing to 1.7 h.", "r²SCAN single point, 4 runs (64 atoms): from 26 s (20 k-points) to 32 s (24 k-points) on 4 vCPUs (AMD EPYC), summing to 2.0 min.", "r²SCAN single point, 2 runs (320 atoms, 30 k-points, cell with vacuum): 19 to 20 min each on 32 vCPUs (AMD EPYC).", "r²SCAN relaxation in a fixed cell, 9 runs (cell with vacuum): from 68 s (192 atoms, 3 k-points, 7 steps) to 28 min (320 atoms, 14 k-points, 8 steps) on 16 vCPUs (AMD EPYC), summing to 60 min.", "r²SCAN single point with band energies, 2 runs (320 atoms, bands at 13 k-points, cell with vacuum): 7.3 min (4 k-points) and 11 min (30 k-points) on 16 vCPUs (AMD EPYC).", "r²SCAN single point with band energies (64 atoms, 16 k-points, bands at 1 k-point): 16 s on 4 vCPUs (AMD EPYC).", "r²SCAN single point with band energies (320 atoms, 30 k-points, bands at 12 k-points, cell with vacuum): 24 min on 32 vCPUs (AMD EPYC).", "HSE06 single point (64 atoms, 16 k-points): 20 s on 16 vCPUs (AMD EPYC).", "HSE06 single point, 2 runs (192 atoms, cell with vacuum): 2.0 h (3 k-points) and 2.8 h (4 k-points) on 32 vCPUs (Intel Xeon).", "Together these used 250 vCPU-hours.", "These runs were for 6 cuts of its faces together."]}}